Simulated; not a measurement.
{"title": "H* + H* → H₂(g), at two bonded surface atoms (C–H and C–H) on H-covered diamond(110)", "sort": "recombinative desorption", "process": "epitaxy on diamond from the vapour, or its doping, pretreatment or contamination", "equation": "H* + H* → H₂(g)", "surface": "H-covered diamond(110): unreconstructed. Each dangling bond bears H. The site is two bonded surface atoms (C and C), which each bear H. In the equation, * marks a group on the surface.", "series": [{"series": "recombinative desorption, as the crystal changes (reaction: H* + H* → H₂(g); face: (110); cover of the other sites: H; site: two bonded surface atoms)", "what_changes": "the crystal", "here": "diamond, at two bonded surface atoms (C–H and C–H)"}, {"series": "recombinative desorption, as the face changes (reaction: H* + H* → H₂(g); crystal: diamond; cover of the other sites: H)", "what_changes": "the face", "here": "(110), at two bonded surface atoms (C–H and C–H)"}, {"series": "recombinative desorption, as the reaction changes (crystal: diamond; face: (110); cover of the other sites: H; site: two bonded surface atoms)", "what_changes": "the reaction", "here": "H* + H* → H₂(g), at two bonded surface atoms (C–H and C–H)"}], "method": {"slab": "The slab has 4 atomic layers, and was built at the bulk's r²SCAN+rVV10 lattice constants. Its lowest layer is held, as is the underside's ending of H. The top's reconstruction and cover were chosen, and weren't tested against others. For this record DFT relaxed all but the 48 held atoms of the slab's 144 (C₉₆H₄₈), in a periodic cell of 10.06 by 10.67 Å at 90° (1.07 nm²) that is 20 Å high.", "dft": "Plane-wave PAW DFT in our DFT code, with a cutoff of 510 eV (around which the plane waves fade out), a 2×2 mesh of k-points shifted from Γ by 0.5 and 0.5 of a step, Gaussian smearing of 0.02 eV and a dipole correction. Each gas is one molecule in a box, at the same cutoff. Structures were converged on r²SCAN+rVV10's own forces, to 0.03 eV/Å unless a doubt says otherwise, by our optimiser, in which a learned potential only chooses the next point. Each energy is then a single point with a search for lower electronic states, magnetic ones included. The values in HSE06-D3(BJ), rev-vdW-DF2 and RPBE are such single points on r²SCAN+rVV10's structures, and not those methods' own minima or saddles. RPBE has no dispersion term, so can put a state that dispersion binds, as it does a large adsorbed molecule, far too high.", "search": "Paths were searched with the potential PET-MAD (PET-MAD-S 1.6, learned from r²SCAN without spin), with D3(BJ) added. From 3 choices of reacting atoms it relaxed 95 poses with the bonds half made, tried to climb from 4 of them to saddles, and drove the bonds from 10 other starts, and found 10 paths, repeats included. One of the lowest paths was then tried in DFT. Each saddle has a negative curvature in DFT, and was followed down on both sides. A lower path, or another reaction altogether, may exist.", "zero_point_terms": "They are harmonic, from the vibrations of 10 atoms at and around the reacting bonds, with all the others held. Each is for r²SCAN+rVV10's own states, and needn't suit a method whose value is between others."}, "known_errors": ["This sort of step missed our check against measurements. Against 6 measured barriers to the desorption of H₂ from Si, Ge and diamond, and of HCl and HBr from Ge, with zero-point terms added and the lowest of our mechanisms for each, r²SCAN+rVV10 was off by 0.33 eV on average (15% of their mean size), and too high in 4. On the same structures the error was 0.34 eV (15%) in HSE06-D3(BJ), 0.43 eV (19%) in rev-vdW-DF2, 0.49 eV (21%) in RPBE. Of 8 differences over 0.3 eV between those cases, r²SCAN+rVV10 had the right sign in 8, and was off by 0.63 eV (39%) on average. Most of the references rest on desorption peaks with an assumed prefactor, and are uncertain by about 15%. The largest misses, on diamond, are each for one mechanism. ", "In 94 random steps of this kind, a second search with two to four times the tries found a path more than 0.1 eV lower, or one with no barrier, in 6, where barriers averaged 1.0 eV. Six slower ones hadn't ended, and neither search can find a mechanism that wasn't among its routes.", "On our structures, mostly of non-metals, VASP's single points repeated 133 of r²SCAN+rVV10's barriers to 0.008 eV on average (1% of their mean size), and 159 reaction energies to 0.012 eV (1%). A finer k-mesh moved such values by under 0.01 eV on average (under 1%), and by 0.17 eV at most.", "Energies are electronic ones, extrapolated to no smearing, with no zero-point, thermal or entropy terms and no spin–orbit coupling. They hold for this slab and coverage, and the slab's size wasn't varied for this case."], "doubts": ["Some of these results are doubtful; see the notes after them."], "reacting_bonds": {"site_and_mechanism": "the two groups join and leave", "bonds_to_form": ["H143–H144"], "bonds_to_break": ["C11–H143", "C6–H144"], "pairs_that_the_search_drew_together": ["C11–H144"]}, "outcome": "One saddle was found on the path.", "values": [{"quantity": "barrier", "definition": "The energy of the saddle less that of the surface before the step.", "eV": {"r²SCAN+rVV10": 4.09, "HSE06-D3(BJ)": 4.24, "rev-vdW-DF2": 4.17, "RPBE": 4.07}, "agreement": "The slab's 3 methods with dispersion span 0.15 eV, or 4% of r²SCAN+rVV10's value.", "zero_point_term_to_add_eV": {"r²SCAN+rVV10": -0.35}}, {"quantity": "reverse barrier", "definition": "The energy of the saddle less that of the path's end.", "eV": {"r²SCAN+rVV10": 0.73, "HSE06-D3(BJ)": 0.65, "rev-vdW-DF2": 0.98, "RPBE": 1.03}, "agreement": "The slab's 3 methods with dispersion span 0.33 eV, or 45% of r²SCAN+rVV10's value.", "zero_point_term_to_add_eV": {"r²SCAN+rVV10": 0.03}}, {"quantity": "reaction energy", "definition": "The energy of the products apart less that of the surface before the step. It's negative where the step releases energy. The surface after is the lowest of 2 relaxed forms.", "eV": {"r²SCAN+rVV10": 3.43, "HSE06-D3(BJ)": 3.68, "rev-vdW-DF2": 3.26, "RPBE": 3.02}, "agreement": "The slab's 3 methods with dispersion agree on the sign, and span 0.42 eV, or 12% of r²SCAN+rVV10's value. RPBE, without dispersion, has the same sign as r²SCAN+rVV10.", "zero_point_term_to_add_eV": {"r²SCAN+rVV10": -0.44}}, {"quantity": "reaction energy before anything leaves", "definition": "The energy of the path's end less that of the surface before the step.", "eV": {"r²SCAN+rVV10": 3.36, "HSE06-D3(BJ)": 3.59, "rev-vdW-DF2": 3.19, "RPBE": 3.04}, "agreement": "The slab's 3 methods with dispersion agree on the sign, and span 0.40 eV, or 12% of r²SCAN+rVV10's value. RPBE, without dispersion, has the same sign as r²SCAN+rVV10.", "zero_point_term_to_add_eV": {"r²SCAN+rVV10": -0.39}}, {"quantity": "desorption energy of what leaves", "definition": "The energy of the products apart less that of the path's end. It includes the surface's relaxation afterwards, and no barrier to it was searched for.", "eV": {"r²SCAN+rVV10": 0.07, "HSE06-D3(BJ)": 0.09, "rev-vdW-DF2": 0.07, "RPBE": -0.02}, "agreement": "The slab's 3 methods with dispersion agree on the sign, and span 0.02 eV.", "zero_point_term_to_add_eV": {"r²SCAN+rVV10": -0.05}}], "rate_constants": {"about": "log₁₀ of rates in s⁻¹ over one saddle at one site, by harmonic transition-state theory. Each takes its method's energies, and r²SCAN+rVV10's quantum vibrations of the atoms that the zero-point terms cover, with those under 50 cm⁻¹ raised to that. The spread is that of the methods with dispersion. It isn't the whole error, since tunnelling, other paths, anharmonic motion and the other atoms' entropy are left out. None is given where a barrier is too low for the theory, or from a molecule that the method binds by under 3kT. They haven't been checked against measurements, and aren't rates of growth or etching.", "tables": [{"of": "From the surface before the step over the saddle.", "rates": [{"celsius": 700, "log10_per_second": {"r²SCAN+rVV10": -4.6, "HSE06-D3(BJ)": -5.4, "rev-vdW-DF2": -5.0, "RPBE": -4.5}, "spread_in_decades": 0.8}, {"celsius": 900, "log10_per_second": {"r²SCAN+rVV10": -1.1, "HSE06-D3(BJ)": -1.8, "rev-vdW-DF2": -1.5, "RPBE": -1.0}, "spread_in_decades": 0.7}, {"celsius": 1100, "log10_per_second": {"r²SCAN+rVV10": 1.3, "HSE06-D3(BJ)": 0.8, "rev-vdW-DF2": 1.1, "RPBE": 1.4}, "spread_in_decades": 0.5}]}]}, "notes": ["C11–H143 parted between intermediate 1 and the path's end, along a rough scan that rose by 0.01 eV at most and stayed below the highest saddle.", "Where two minima follow each other on the path, the saddle between them wasn't located. They can differ in conformation or in bonding.", "The first search's path had its top at +4.09 eV from the surface before the step in r²SCAN+rVV10, and a saddle at which none of the step's bonds was clearly changing. So the search was repeated from another seed. That gave a path whose saddles and end reach +4.09 eV, and whose last energy, with any further reactions, is +3.43 eV. It was less sound or not clearly better, so this record gives the first. The first's last energy is +3.43 eV.", "rev-vdW-DF2's values are less sure, since the program warned of the saddle (changed order).", "RPBE's values are less sure, since the program warned of the saddle (changed order)."], "states": {"about": "All of these are r²SCAN+rVV10's, unless a key names another method. An atom's number is its place in the cell, and a bonded neighbour is any atom within about 1.3 times the sum of the covalent radii, which at a saddle can be a mere contact. Energies count from the surface before the step, with any arriving gas far away. An imaginary wavenumber is from DFT's curvature along a direction that the optimiser's model gave, so its size is a lower limit. Stiff vibrations are the harmonic ones above 1300 cm⁻¹, of the atoms around the reacting bonds alone. Atoms' moments are Hirshfeld's. A slab's gap and edges are those of the whole thin slab at its k-points, surface states and underside included, so they aren't the material's own. Those points omit Γ, so they can overstate even the slab's gap, and serve only to compare states. Where a molecule has no bound empty level, its LUMO is a state of its box. The dipole is the whole cell's, and is positive where its positive end is on top.", "in_order": [{"state": "the surface before the step", "is": "a minimum", "energy_eV": 0.0, "lengths_Å": {"H143–H144": 2.4, "C11–H143": 1.09, "C6–H144": 1.09, "C11–H144": 2.13}, "bonded_neighbours_Å": {"C6": "H144 1.09, C10 1.52, C11 1.52, C30 1.53", "C11": "H143 1.09, C6 1.52, C7 1.52, C35 1.53", "H143": "C11 1.09", "H144": "C6 1.09"}, "bader_charges_e": {"C6": 0.04, "C11": 0.04, "H143": -0.04, "H144": -0.04}, "gap_eV": {"r²SCAN+rVV10": 3.34, "HSE06-D3(BJ)": 3.82}, "band_edges_from_the_vacuum_eV": {"r²SCAN+rVV10": {"highest_filled": -4.0, "lowest_empty": -0.66}, "HSE06-D3(BJ)": {"highest_filled": -4.49, "lowest_empty": -0.67}}, "dipole_e_Å": -0.02}, {"state": "the path's start", "is": "a minimum", "energy_eV": 0.0, "lengths_Å": {"H143–H144": 2.4, "C11–H143": 1.09, "C6–H144": 1.09, "C11–H144": 2.13}}, {"state": "the saddle", "is": "a saddle", "energy_eV": 4.09, "lengths_Å": {"H143–H144": 1.98, "C11–H143": 1.1, "C6–H144": 3.12, "C11–H144": 2.88}, "angles_deg": {"C11–H143–H144": 137, "C6–H144–H143": 42}, "imaginary_wavenumber_per_cm": 224, "stiff_vibrations_per_cm": [1331, 1346, 1362, 2927, 3016, 3042], "bonded_neighbours_Å": {"C6": "C10 1.49, C11 1.49, C30 1.49", "C11": "H143 1.10, C6 1.49, C7 1.52, C35 1.55", "H143": "C11 1.10", "H144": "none"}, "bader_charges_e": {"C6": -0.08, "C11": 0.03, "H143": -0.03, "H144": -0.01}, "moments_muB": {"cell": 2.0, "H144": 0.86, "C6": 0.58}, "gap_eV": {"r²SCAN+rVV10": 0.63, "HSE06-D3(BJ)": 2.23}, "dipole_e_Å": -0.13}, {"state": "intermediate 1", "is": "a minimum", "energy_eV": 4.05, "lengths_Å": {"H143–H144": 1.4, "C11–H143": 1.14, "C6–H144": 3.26, "C11–H144": 2.51}}, {"state": "the path's end", "is": "a minimum", "energy_eV": 3.36, "lengths_Å": {"H143–H144": 0.75, "C11–H143": 2.71, "C6–H144": 3.89, "C11–H144": 3.44}, "stiff_vibrations_per_cm": [1325, 1381, 3051, 3053, 4328], "bonded_neighbours_Å": {"C6": "C11 1.41, C10 1.49, C30 1.51", "C11": "C6 1.41, C7 1.49, C35 1.51", "H143": "H144 0.75", "H144": "H143 0.75"}, "bader_charges_e": {"C6": -0.09, "C11": -0.09, "H143": 0.02, "H144": -0.03}, "moments_muB": {"cell": 0.0, "C6": 0.39, "C11": -0.38}, "gap_eV": {"r²SCAN+rVV10": 2.36, "HSE06-D3(BJ)": 3.08}, "dipole_e_Å": -0.19}, {"state": "the surface after the step", "is": "a minimum", "stiff_vibrations_per_cm": [1325, 1381, 3053, 3054], "bonded_neighbours_Å": {"C6": "C11 1.41, C10 1.49, C30 1.51", "C11": "C6 1.41, C7 1.49, C35 1.51"}, "bader_charges_e": {"C6": -0.09, "C11": -0.09}, "moments_muB": {"cell": 0.0, "C6": 0.39, "C11": -0.39}, "gap_eV": {"r²SCAN+rVV10": 2.41, "HSE06-D3(BJ)": 3.13}, "band_edges_from_the_vacuum_eV": {"r²SCAN+rVV10": {"highest_filled": -3.79, "lowest_empty": -1.38}, "HSE06-D3(BJ)": {"highest_filled": -4.22, "lowest_empty": -1.09}}, "dipole_e_Å": -0.17}, {"state": "the leaving gas", "is": "a molecule of H₂", "lengths_Å": {"H143–H144": 0.74}, "stiff_vibrations_per_cm": [4429], "bonded_neighbours_Å": {"H143": "H144 0.74", "H144": "H143 0.74"}, "bader_charges_e": {"H143": 0.0, "H144": 0.0}, "homo_lumo_gap_eV": {"r²SCAN+rVV10": 10.91, "HSE06-D3(BJ)": 11.49}}]}, "structures": {"about": "Positions in Å of the reacting groups and the atoms that hold them, with the vacuum along +z. The slab is periodic in its plane, so two bonded atoms may be printed a cell apart. The minima and saddles are r²SCAN+rVV10's.", "the path's start": "C6 3.77 2.69 10.62; C7 6.29 2.69 10.62; C10 2.52 3.54 10.62; C11 5.03 3.54 10.62; C30 3.77 1.78 9.39; C35 5.03 4.45 9.39; H143 5.03 4.14 11.53; H144 3.77 2.09 11.53", "the saddle": "C6 3.77 2.72 10.53; C7 6.29 2.68 10.62; C10 2.52 3.52 10.63; C11 5.02 3.52 10.63; C30 3.77 1.77 9.38; C35 5.03 4.45 9.39; H143 5.00 4.11 11.55; H144 4.24 3.95 13.36", "the path's end": "C6 3.79 2.76 10.52; C7 6.28 2.68 10.60; C10 2.53 3.54 10.61; C11 5.01 3.47 10.52; C30 3.78 1.74 9.40; C35 5.03 4.48 9.40; H143 5.15 3.77 13.20; H144 5.31 3.88 13.93"}, "notes_on_the_results": {"doubts": ["The total spin changes between the path's start and the saddle. The crossing between the spin states wasn't calculated, and may lie higher or slow the step.", "The total spin changes between the saddle and intermediate 1. The crossing between the spin states wasn't calculated, and may lie higher or slow the step.", "At the saddle none of the step's own bonds is clearly forming or breaking: each is either well beyond a bond's length or little changed by the unstable mode, in which H144 moves most. So it's either a very loose saddle or that of another motion on the way, such as a group's turning. Values that rest on it are this path's, and a better path may lie lower.", "The program warned of the electronic state or energy of the saddle (changed order)."]}, "run_times": ["relaxations with the learned potential PET-MAD and D3(BJ) (144 atoms): 35 s on 8 vCPUs (AMD EPYC).", "search for the step's paths with the learned potential PET-MAD and D3(BJ), 2 runs (144 atoms): 672 to 1,928 s each on 16 vCPUs (Intel Xeon).", "r²SCAN+rVV10 relaxation in our DFT code, with the learned potential PET-MAD choosing the steps, 5 runs (142 to 144 atoms): 32 to 111 s each on 16 vCPUs (AMD EPYC).", "r²SCAN+rVV10 single point in our DFT code, with a search for lower electronic states, 16 runs (142 to 144 atoms): 73 to 247 s each on 16 vCPUs (AMD EPYC, Intel Xeon).", "r²SCAN+rVV10 search for saddles and their ends in our DFT code, with the learned potential PET-MAD choosing the steps, 2 runs (144 atoms): 1,980 to 5,808 s each on 16 vCPUs (AMD EPYC).", "r²SCAN+rVV10 relaxation of a molecule in our DFT code, with the learned potential PET-MAD choosing the steps, 2 runs (2 atoms): 11 to 23 s each on 8 vCPUs (AMD EPYC).", "r²SCAN+rVV10 single point of a molecule in our DFT code, with a search for lower electronic states, 2 runs (2 atoms): 18 to 25 s each on 8 vCPUs (AMD EPYC).", "rev-vdW-DF2 single point of a molecule in our DFT code, with a search for lower electronic states, 2 runs (2 atoms): 7 to 15 s each on 8 vCPUs (AMD EPYC).", "RPBE single point of a molecule in our DFT code, with a search for lower electronic states, 2 runs (2 atoms): 7 to 10 s each on 8 vCPUs (AMD EPYC).", "HSE06-D3(BJ) single point of a molecule in our DFT code, with a search for lower electronic states, 2 runs (2 atoms): 12 to 13 s each on 8 vCPUs (AMD EPYC).", "rev-vdW-DF2 single point in our DFT code, with a search for lower electronic states (144 atoms): 31 s on 16 vCPUs (AMD EPYC).", "RPBE single point in our DFT code, with a search for lower electronic states (144 atoms): 29 s on 16 vCPUs (AMD EPYC).", "HSE06-D3(BJ) single point in our DFT code, with a search for lower electronic states (144 atoms): 13 s on one H200.", "rev-vdW-DF2 single points on 3 structures in our DFT code, with a search for lower electronic states (144 atoms): 283 s on 16 vCPUs (AMD EPYC).", "RPBE single points on 3 structures in our DFT code, with a search for lower electronic states (144 atoms): 411 s on 16 vCPUs (AMD EPYC).", "HSE06-D3(BJ) single points on 3 structures in our DFT code, with a search for lower electronic states (144 atoms): 59 s on one H200.", "r²SCAN+rVV10 force constants by finite differences in our DFT code, 8 runs (142 to 144 atoms): 386 to 2,784 s each on 16 vCPUs (AMD EPYC).", "r²SCAN+rVV10 force constants by finite differences in our DFT code, 2 runs (2 atoms): 26 to 36 s each on 8 vCPUs (AMD EPYC).", "rev-vdW-DF2 single points on 4 structures in our DFT code, with a search for lower electronic states (144 atoms): 536 s on 16 vCPUs (AMD EPYC).", "RPBE single points on 4 structures in our DFT code, with a search for lower electronic states (144 atoms): 526 s on 16 vCPUs (AMD EPYC).", "HSE06-D3(BJ) single points on 4 structures in our DFT code, with a search for lower electronic states (144 atoms): 67 s on one H200."]}